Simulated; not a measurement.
{"formula": "RbAg2SbS4", "space_group": "P3_221", "property": "relaxed structure and ground state", "method": {"name": "PBE", "program": "dft", "in_general": "The crystal is relaxed with density functional theory in a plane-wave PAW code, using PBE, a GGA functional, with spin. DFT starts from a learned potential's guess (PET-MAD or PET-OMat) where that lies near the starting structure, and from the starting structure too where the guess goes far. A few collinear magnetic orders are tried wherever a moment survives, and the relaxation keeps the starting symmetry unless such an order lowers it. All this is at 0 K, for perfectly ordered crystals, without zero-point energy, spin–orbit coupling, a Hubbard U or long-range dispersion forces."}, "structure": {"cell": {"a": 6.735, "c": 16.933}, "sites": [["Rb", "3a", 0.4392, 0, "2/3"], ["Ag", "6c", 0.0897, 0.4047, 0.5728], ["Sb", "3b", 0.2814, 0, "1/6"], ["S", "6c", 0.0282, 0.5041, 0.9469], ["S", "6c", 0.0933, 0.7616, 0.5055]], "relaxed_in": "PBE", "starting_structure": "a measured one from the Crystallography Open Database", "before_relaxation": {"space_group": "P3_221", "cell": {"a": 6.63, "c": 16.7}, "sites": [["Rb", "3a", 0.443, 0, "2/3"], ["Ag", "6c", 0.0979, 0.3807, 0.5705], ["Sb", "3b", 0.2782, 0, "1/6"], ["S", "6c", 0.0198, 0.4934, 0.9467], ["S", "6c", 0.0924, 0.7598, 0.5079]]}}, "values": {"volume_Å3_per_atom": 27.72, "density_g_per_cm3": 4.13, "formation_energy_eV_per_atom": -0.395, "band_gap_eV": 0.57, "least_direct_gap_eV": 0.67, "magnetic_order": "none"}, "measured": ["Measured at an unlisted temperature: a = 6.630 Å and c = 16.700 Å (Schimek et al., Journal of Solid State Chemistry, 1996; COD 1509707). The relaxed volume is 4.6% larger. In the measured cell, the relaxed fractional coordinates put every atom within 0.20 Å of its measured place."], "notes_on_the_results": {"notes": ["Relaxed RbAg₂SbS₄: space group P3_221, 24 atoms in the primitive cell, 27.72 Å³ per atom, 4.13 g/cm³", "Neighbours: Rb has 8 S at 3.42 to 3.53 Å. Ag has 4 S (2 at 2.53, 1 at 2.65 and 1 at 2.73 Å) [AgS₄, with angles of 93 to 140°]. Sb has 4 S at 2.39 Å [SbS₄ tetrahedron]. S1 has 1 Sb at 2.39 Å, 2 Ag at 2.53 and 2.73 Å and 2 Rb at 3.47 and 3.53 Å. S2 has 1 Sb at 2.39 Å, 2 Ag at 2.53 and 2.65 Å and 2 Rb at 3.42 and 3.50 Å. The shortest Rb–Ag distance is 3.84 Å and Ag–Sb 3.87 Å.", "DFT ends in this structure both from the starting structure and from a learned potential's guess.", "Formation energy: −0.395 eV per atom, from bcc Rb (space group Im-3m), fcc Ag (space group Fm-3m), rhombohedral Sb (space group R-3m) and orthorhombic S₈ (space group Fddd).", "Magnetism: no moments survive from a start with parallel spins.", "Band gap (PBE): 0.57 eV, indirect, from A to Γ. At their nearest, the two edges' k-points lie 0.19 Å⁻¹ apart. The least direct gap is 0.67 eV, at a point near k = (0, 0, 0.11). Here k is in the reciprocal axes of the conventional cell."]}, "run_times": {"this_calculation": ["PBE single point, 4 runs (24 atoms): from 43 s (72 k-points) to 46 s (36 k-points, spin-polarised) on 4 vCPUs (AMD EPYC), summing to 2.9 min.", "PBE relaxation, 2 runs (24 atoms, 36 k-points): 9 s (6 steps) and 17 s (5 steps) on 16 vCPUs.", "PBE single point with band energies (24 atoms, 50 k-points, bands at 51 k-points): 17 s on 16 vCPUs (AMD EPYC).", "PBE single point with band energies, 2 runs (24 atoms, 50 k-points): 38 s (bands at 7 k-points) and 46 s (bands at 13 k-points) on 4 vCPUs (AMD EPYC).", "Together these used 29 vCPU-minutes."]}}